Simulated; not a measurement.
{"formula": "HoAgTe2", "space_group": "P-42_1m", "property": "band gap under pressure", "method": {"name": "r²SCAN+rVV10, from cells of slightly less and more volume with the shape and atoms relaxed, at 0 K", "program": "our DFT code", "known_error": "In our tests of r²SCAN on nine mostly stiff crystals without moments, the gap's dE/d ln V was on average 1.0 eV from the measured one and its dE/dP 7 meV per GPa, though a soft crystal's error per GPa can be many times that; none of those tests used our PAW files with 4f in the core."}, "notes": ["With 4f held in the core, the band edges are those of the other electrons, and the real crystal may have a 4f level between them.", "The slopes leave out spin–orbit coupling, which can change them.", "The remaining notes are on the crystal's structure and ground state.", "Ho is calculated as trivalent, with its 4f electrons held in the core, so their moment and levels are left out. Its PAW file is pslibrary's, regenerated with an added f projector that was set by agreement with VASP.", "r²SCAN+rVV10 puts Cu's and Ag's filled d levels too high, so such a compound's gap is typically 0.6 to 1.1 eV too narrow, and can close.", "The ground state's values with spin–orbit coupling are our DFT code's without it, plus the changes that VASP finds in r²SCAN, since our DFT code can't add it with our PAW files that hold 4f electrons in the core."], "caution": "Some of these results are doubtful; see the notes after them.", "structure": {"cell": {"a": 7.072, "c": 4.604}, "sites": [["Ag", "2a", 0, 0, 0], ["Ho", "2c", 0, 0.5, 0.1961], ["Te", "4e", 0.2028, 0.7028, 0.7096]], "relaxed_in": "r²SCAN+rVV10", "starting_structure": "a calculated one from the Materials Project"}, "values": {"gap_slope_with_pressure_meV_per_GPa": -25.5, "gap_slope_with_log_volume_eV": 1.25, "least_direct_gap_slope_with_log_volume_eV": 0.96, "hydrostatic_bulk_modulus_GPa": 49.0}, "ground_state": {"method": "r²SCAN+rVV10", "program": "our DFT code", "energy_above_hull_meV_per_atom": 0, "band_gap_eV": 1.05, "band_gap_with_spin_orbit_eV": 0.98, "magnetic_order_without_4f_moments": "none"}, "notes_on_the_results": {"notes": ["With 2% less and more volume (steps of 0.02 in ln V), and the shape and atoms relaxed, the pressure changes by +1.02 and −0.94 GPa, which is a bulk modulus of 49.0 GPa. Each 1% of volume changes a by 0.33% and c by 0.34%.", "The r²SCAN+rVV10 gap changes by −27 meV when squeezed and by +23 meV when stretched, so dE/d ln V is 1.25 eV and dE/dP is −25.5 meV per GPa.", "The least direct gap changes by −22 meV when squeezed and by +17 meV when stretched, so its dE/d ln V is 0.96 eV and its dE/dP is −19.7 meV per GPa.", "A slope of under 1 eV in the volume is within the method's error, so even its sign is unsure.", "The remaining notes are on the crystal's structure and ground state.", "Learned potentials relaxed some other structures of this formula and put them higher, and DFT didn't calculate them, so one may still be lower."]}, "run_times": {"this_property": ["Our DFT code, r²SCAN+rVV10 relaxation in a fixed cell, 5 runs (8 atoms, 160 k-points): from 9 s (1 step) to 18 s (3 steps) on 16 vCPUs (AMD EPYC), summing to 71 s.", "Our DFT code, r²SCAN+rVV10 single point with band energies, 3 runs (8 atoms, 48 k-points): from 15 s (bands at 29 k-points) to 18 s (bands at 33 k-points) on 4 vCPUs (AMD EPYC), summing to 50 s.", "Together these used 22 vCPU-minutes."]}}